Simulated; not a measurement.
{"formula": "TaNi12Ge3", "space_group": "P4/mmm", "property": "Bader charges", "method": {"name": "r²SCAN, with Bader's analysis of the density", "program": "our DFT code", "known_error": "In our tests on over 100 crystals, our DFT code's and VASP's mean charges of an element differed by 0.01 e in the median, and by about 0.3 e at most, in perchlorates, where our DFT code's match a calculation with all the electrons."}, "notes": ["Sites are numbered by element in the order of the structure's list, and are given only where an element's atoms differ by 0.05 e or more.", "A Bader charge is not an oxidation state: in a salt it's usually smaller, and in an alloy it also counts how the atoms share the space.", "Our own script averages the atoms' charges, and gives any maximum of the density on a bond between two like atoms of a non-metal or metalloid to those atoms.", "Electrons between the atoms, as in an electride, count as an atom's unless the density has a maximum there.", "The values leave out spin–orbit coupling."], "structure": {"cell": {"a": 3.566, "c": 14.188}, "sites": [["Ta", "1a", 0, 0, 0], ["Ni", "1c", 0.5, 0.5, 0], ["Ni", "1d", 0.5, 0.5, 0.5], ["Ni", "2h", 0.5, 0.5, 0.2524], ["Ni", "4i", 0, 0.5, 0.1283], ["Ni", "4i", 0, 0.5, 0.3763], ["Ge", "1b", 0, 0, 0.5], ["Ge", "2g", 0, 0, 0.2558]], "relaxed_in": "r²SCAN", "starting_structure": "a calculated one from the Alexandria database"}, "values": {"mean_charges_e": {"Ta": 1.37, "Ni": -0.16, "Ge": 0.19}, "charges_of_unlike_sites_e": {"Ni1": -0.43, "Ni2": -0.06, "Ni3": -0.08, "Ni4": -0.25, "Ni5": -0.07}, "mean_basin_volumes_Å3": {"Ta": 12.1, "Ni": 10.9, "Ge": 12.6}}, "ground_state": {"method": "r²SCAN", "program": "our DFT code", "energy_above_hull_meV_per_atom": 0, "magnetic_order": "none"}, "run_times": {"this_property": ["Our DFT code, r²SCAN single point with Bader charges (16 atoms, 1,176 k-points): 47 s on 16 vCPUs (Intel Xeon)."]}}